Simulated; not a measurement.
{"series": "Ions by the loss of X from Zn(OSiMe3)X, in the gas", "what_changes": "the ligand X", "about": "These values are gathered from the members' own records, and the series may have further members that aren't given here. A pair of members is compared in the methods that have both. The methods disagree on it if two put it in opposite orders, each by more than any stated margin, and it's otherwise too close to tell if one is within that margin. Signs are counted likewise. A percentage is null where the mean size is within the margin. Agreement between methods doesn't show that they're right.", "quantities": [{"quantity": "the threshold at 0 K of dissociative attachment, with the electron on what is lost, in eV", "methods_and_checks": ["A threshold is the least energy that an electron has to bring for the parts at rest, with no barrier or resonance calculated, and a negative one means that the step gives out energy. Single points in PySCF, in a triple-zeta basis with diffuse functions (quadruple zeta for CCSD(T)), on ωB97X-D3(BJ) structures, with a shared spin–orbit shift and, unless the value is vertical, zero-point energy. A member may never have been made. Each ion has the lowest form that any start reached. Other isomers weren't searched for, and may lie lower. Thresholds of attachment aren't checked against measurements."], "members": [{"member": "e⁻ + ZnH(OSiMe3) → Zn(OSiMe3) + H⁻ (X = H)", "ωB97M-V": 2.77, "PBE0-D3(BJ)": 2.77, "r²SCAN-D4": 2.75, "B2GP-PLYP-D3(BJ)": 2.89, "CCSD(T)": 2.78}, {"member": "e⁻ + ZnMe(OSiMe3) → Zn(OSiMe3) + CH3⁻ (X = Me)", "ωB97M-V": 3.25, "PBE0-D3(BJ)": 3.25, "r²SCAN-D4": 3.2, "B2GP-PLYP-D3(BJ)": 3.24}, {"member": "e⁻ + ZnEt(OSiMe3) → Zn(OSiMe3) + C2H5⁻ (X = Et)", "ωB97M-V": 3.26, "PBE0-D3(BJ)": 3.28, "r²SCAN-D4": 3.22, "B2GP-PLYP-D3(BJ)": 3.28}, {"member": "e⁻ + Zn(OSiMe3)2 → Zn(OSiMe3) + OSiMe3⁻ (X = OSiMe3, trimethylsiloxo)", "ωB97M-V": 1.53, "PBE0-D3(BJ)": 1.52, "r²SCAN-D4": 1.48, "B2GP-PLYP-D3(BJ)": 1.55}], "agreement": {"margin": 0.05, "all methods": {"on_each_member's_sign": {"agree": 4, "disagree": 0}, "on_each_pair's_order": {"agree": 5, "disagree": 0, "too_close_to_tell": 1}}, "PBE0-D3(BJ) against ωB97M-V": {"on_each_member's_sign": {"agree": 4, "disagree": 0}, "on_each_pair's_order": {"agree": 5, "disagree": 0, "too_close_to_tell": 1}, "mean_difference": 0.0025, "mean_absolute_difference_as_percent_of_the_mean_size": 0.3, "mean_absolute_difference_in_changes_between_members_as_percent_of_their_mean_size": 1.6}, "r²SCAN-D4 against ωB97M-V": {"on_each_member's_sign": {"agree": 4, "disagree": 0}, "on_each_pair's_order": {"agree": 5, "disagree": 0, "too_close_to_tell": 1}, "mean_difference": -0.04, "mean_absolute_difference_as_percent_of_the_mean_size": 1.5, "mean_absolute_difference_in_changes_between_members_as_percent_of_their_mean_size": 1.8}, "B2GP-PLYP-D3(BJ) against ωB97M-V": {"on_each_member's_sign": {"agree": 4, "disagree": 0}, "on_each_pair's_order": {"agree": 5, "disagree": 0, "too_close_to_tell": 1}, "mean_difference": 0.0375, "mean_absolute_difference_as_percent_of_the_mean_size": 1.6, "mean_absolute_difference_in_changes_between_members_as_percent_of_their_mean_size": 6.9}}}, {"quantity": "the threshold at 0 K of dissociative ionisation, in eV", "methods_and_checks": ["A threshold is the least energy that an electron has to bring for the parts at rest, with no barrier or resonance calculated, and a negative one means that the step gives out energy. Single points in PySCF, in a triple-zeta basis with diffuse functions (quadruple zeta for CCSD(T)), on ωB97X-D3(BJ) structures, with a shared spin–orbit shift and, unless the value is vertical, zero-point energy. A member may never have been made. Each ion has the lowest form that any start reached. Other isomers weren't searched for, and may lie lower. The check that follows covers only the members that are marked as within it. On 16 measured thresholds of dissociative ionisation (of halomethanes, three hydrides and three carbonyls), ωB97M-V is off by a mean of 0.25 eV (2.1%), which passes the limit of 3% that was set beforehand, as do its trends."], "members": [{"member": "e⁻ + ZnH(OSiMe3) → Zn(OSiMe3)⁺ (rearranged) + H + 2 e⁻ (X = H)", "note": "Zn(OSiMe3)⁺ has 1 stretched or broken C–Si bond (5.30 Å) and 1 new Zn–C contact at a bonding distance (1.91 Å). So this value isn't comparable with an intact ion's.", "ωB97M-V": 9.54, "PBE0-D3(BJ)": 9.45, "r²SCAN-D4": 9.56, "B2GP-PLYP-D3(BJ)": 9.45, "CCSD(T)": 9.59}, {"member": "e⁻ + ZnMe(OSiMe3) → Zn(OSiMe3)⁺ (rearranged) + CH3 + 2 e⁻ (X = Me)", "note": "Zn(OSiMe3)⁺ has 1 stretched or broken C–Si bond (5.30 Å) and 1 new Zn–C contact at a bonding distance (1.91 Å). So this value isn't comparable with an intact ion's.", "ωB97M-V": 9.31, "PBE0-D3(BJ)": 9.27, "r²SCAN-D4": 9.2, "B2GP-PLYP-D3(BJ)": 9.24}, {"member": "e⁻ + ZnEt(OSiMe3) → Zn(OSiMe3)⁺ (rearranged) + C2H5 + 2 e⁻ (X = Et)", "note": "Zn(OSiMe3)⁺ has 1 stretched or broken C–Si bond (5.30 Å) and 1 new Zn–C contact at a bonding distance (1.91 Å). So this value isn't comparable with an intact ion's.", "ωB97M-V": 9.03, "PBE0-D3(BJ)": 8.98, "r²SCAN-D4": 8.92, "B2GP-PLYP-D3(BJ)": 8.99}, {"member": "e⁻ + Zn(OSiMe3)2 → Zn(OSiMe3)⁺ (rearranged) + OSiMe3 + 2 e⁻ (X = OSiMe3, trimethylsiloxo)", "note": "Zn(OSiMe3)⁺ has 1 stretched or broken C–Si bond (5.30 Å) and 1 new Zn–C contact at a bonding distance (1.91 Å). So this value isn't comparable with an intact ion's.", "ωB97M-V": 10.43, "PBE0-D3(BJ)": 10.36, "r²SCAN-D4": 10.38, "B2GP-PLYP-D3(BJ)": 10.56}], "agreement": {"margin": 0.05, "all methods": {"on_each_member's_sign": {"agree": 4, "disagree": 0}, "on_each_pair's_order": {"agree": 6, "disagree": 0}}, "PBE0-D3(BJ) against ωB97M-V": {"on_each_member's_sign": {"agree": 4, "disagree": 0}, "on_each_pair's_order": {"agree": 6, "disagree": 0}, "mean_difference": -0.0625, "mean_absolute_difference_as_percent_of_the_mean_size": 0.7, "mean_absolute_difference_in_changes_between_members_as_percent_of_their_mean_size": 3.8}, "r²SCAN-D4 against ωB97M-V": {"on_each_member's_sign": {"agree": 4, "disagree": 0}, "on_each_pair's_order": {"agree": 6, "disagree": 0}, "mean_difference": -0.0625, "mean_absolute_difference_as_percent_of_the_mean_size": 0.8, "mean_absolute_difference_in_changes_between_members_as_percent_of_their_mean_size": 10.2}, "B2GP-PLYP-D3(BJ) against ωB97M-V": {"on_each_member's_sign": {"agree": 4, "disagree": 0}, "on_each_pair's_order": {"agree": 6, "disagree": 0}, "mean_difference": -0.0175, "mean_absolute_difference_as_percent_of_the_mean_size": 0.9, "mean_absolute_difference_in_changes_between_members_as_percent_of_their_mean_size": 15.6}}}, {"quantity": "the threshold at 0 K of dissociative attachment, with the electron on what remains, in eV", "methods_and_checks": ["A threshold is the least energy that an electron has to bring for the parts at rest, with no barrier or resonance calculated, and a negative one means that the step gives out energy. Single points in PySCF, in a triple-zeta basis with diffuse functions (quadruple zeta for CCSD(T)), on ωB97X-D3(BJ) structures, with a shared spin–orbit shift and, unless the value is vertical, zero-point energy. A member may never have been made. Each ion has the lowest form that any start reached. Other isomers weren't searched for, and may lie lower. Thresholds of attachment aren't checked against measurements."], "members": [{"member": "e⁻ + ZnH(OSiMe3) → Zn(OSiMe3)⁻ + H (X = H)", "ωB97M-V": 1.56, "PBE0-D3(BJ)": 1.49, "r²SCAN-D4": 1.56, "B2GP-PLYP-D3(BJ)": 1.5, "CCSD(T)": 1.53}, {"member": "e⁻ + ZnMe(OSiMe3) → Zn(OSiMe3)⁻ + CH3 (X = Me)", "ωB97M-V": 1.33, "PBE0-D3(BJ)": 1.32, "r²SCAN-D4": 1.2, "B2GP-PLYP-D3(BJ)": 1.3}, {"member": "e⁻ + ZnEt(OSiMe3) → Zn(OSiMe3)⁻ + C2H5 (X = Et)", "ωB97M-V": 1.05, "PBE0-D3(BJ)": 1.02, "r²SCAN-D4": 0.91, "B2GP-PLYP-D3(BJ)": 1.05}, {"member": "e⁻ + Zn(OSiMe3)2 → Zn(OSiMe3)⁻ + OSiMe3 (X = OSiMe3, trimethylsiloxo)", "ωB97M-V": 2.45, "PBE0-D3(BJ)": 2.4, "r²SCAN-D4": 2.38, "B2GP-PLYP-D3(BJ)": 2.62}], "agreement": {"margin": 0.05, "all methods": {"on_each_member's_sign": {"agree": 4, "disagree": 0}, "on_each_pair's_order": {"agree": 6, "disagree": 0}}, "PBE0-D3(BJ) against ωB97M-V": {"on_each_member's_sign": {"agree": 4, "disagree": 0}, "on_each_pair's_order": {"agree": 6, "disagree": 0}, "mean_difference": -0.04, "mean_absolute_difference_as_percent_of_the_mean_size": 2.5, "mean_absolute_difference_in_changes_between_members_as_percent_of_their_mean_size": 4.5}, "r²SCAN-D4 against ωB97M-V": {"on_each_member's_sign": {"agree": 4, "disagree": 0}, "on_each_pair's_order": {"agree": 6, "disagree": 0}, "mean_difference": -0.085, "mean_absolute_difference_as_percent_of_the_mean_size": 5.3, "mean_absolute_difference_in_changes_between_members_as_percent_of_their_mean_size": 10.8}, "B2GP-PLYP-D3(BJ) against ωB97M-V": {"on_each_member's_sign": {"agree": 4, "disagree": 0}, "on_each_pair's_order": {"agree": 6, "disagree": 0}, "mean_difference": 0.02, "mean_absolute_difference_as_percent_of_the_mean_size": 4.1, "mean_absolute_difference_in_changes_between_members_as_percent_of_their_mean_size": 16.3}}}]}